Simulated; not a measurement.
{"formula": "AgSe2", "space_group": "C2/m", "property": "relaxed structure and formation energy", "method": {"name": "r²SCAN+rVV10", "program": "dft", "known_error": "On layered crystals in our tests, it missed measured formation enthalpies by 0.08 eV per atom and volumes by 1.9% on average. Its competing phases and elements may have used any of our builds. Put on one zero, their energies agreed within 0.13 meV per atom in nine of ten, but about one magnetic run in fifty ended in another state."}, "notes": ["The hull is built from a list of measured and predicted phases of these elements, in the same method. Most of those were relaxed by a learned potential and then loosely by DFT, which in a few left the potential's cell as it was.", "In our tests the cohesive energies of 22 transition metals missed by 0.4 eV per atom on average, and a compound carries its elements' errors in proportion.", "The states at the Fermi level are averaged over about 0.1 eV.", "A label such as Se1 counts that element's sites, in the structure's order.", "The formation energy is relative to fcc Ag and trigonal Se.", "r²SCAN+rVV10 puts Cu's and Ag's filled d levels too high, so such a compound's gap is typically 0.6 to 1.1 eV too narrow, and can close."], "structure": {"cell": {"a": 13.389, "b": 3.893, "c": 5.644, "beta": 109.1}, "sites": [["Ag", "4i", 0.0351, 0, 0.2762], ["Se", "4i", 0.3361, 0, 0.7662], ["Se", "4i", 0.3911, 0, 0.1995]], "relaxed_in": "r²SCAN+rVV10", "before_relaxation": {"source": "a calculated one from the Alexandria database", "space_group": "C2/m", "cell": {"a": 14.148, "b": 3.946, "c": 5.801, "beta": 109.29}, "sites": [["Ag", "4i", 0.033, 0, 0.2739], ["Se", "4i", 0.3446, 0, 0.7663], ["Se", "4i", 0.396, 0, 0.1936]]}}, "values": {"formation_energy_eV_per_atom": -0.049, "energy_above_hull_meV_per_atom": 38, "cohesive_energy_eV_per_atom": 2.91, "band_gap_eV": 0.0, "states_at_fermi_level_per_eV_per_atom": 0.17, "unenhanced_sommerfeld_coefficient_mJ_per_K2_per_mol_of_atoms": 0.39, "density_g_per_cm3": 6.35, "volume_Å3_per_atom": 23.17, "magnetic_order": "none", "dimensions_of_bonding": 2, "is_polar": false, "nearest_neighbours_Å": {"Se–Se": 2.31, "Ag–Se": 2.66}, "neighbours": {"Ag": "6 Se (2 at 2.66, 2 at 2.67 and 2 at 3.41 Å) and 2 Ag at 2.95 and 2.97 Å [4 more Se at 3.70 to 3.76 Å]", "Se1": "1 Se at 2.31 Å and 2 Ag at 2.66 Å", "Se2": "1 Se at 2.31 Å and 4 Ag (2 at 2.67 and 2 at 3.41 Å)"}, "lowest_mixture_of_other_formulas": [{"formula": "Ag2Se", "space_group": "P2_12_12_1", "share_of_atoms": 0.5, "formation_energy_eV_per_atom": -0.125, "structure_is_from": "the Materials Project"}, {"formula": "Se", "share_of_atoms": 0.5}], "energy_above_that_mixture_meV_per_atom": 13}, "notes_on_the_results": {"notes": ["DFT reaches this structure both by itself and after a learned potential has taken the relaxation's first steps. No distortion of lower symmetry was looked for, except any that an order of spins or orbitals brings, so the crystal may be unstable against one.", "Through its 6 Se, Ag shares faces with 3 Ag, and edges with 2 Ag.", "The strongest bonds, judged by their lengths, form layers, and the shortest contact between those is Se–Se at 3.67 Å.", "The crystal lies 38 meV per atom above another structure of this formula, one built by analogy with a form of CuSe₂, in space group Pa-3. That structure has a formation energy of −0.088 eV per atom and 22.6 Å³ per atom, and is listed with 12 atoms in its primitive cell. On its own mesh of k-points, that structure's gap is zero in r²SCAN+rVV10.", "No lower state came from starting with parallel spins.", "It has no gap, as the valence and conduction bands overlap, by at least 0.69 eV."]}, "run_times": {"relaxation_and_ground_state": ["The learned potential PET-MAD, first guess at the structure, which DFT may not use (6 atoms): 13 s on 4 vCPUs (AMD EPYC).", "r²SCAN+rVV10 single point, 3 runs (6 atoms): from 11 s (243 k-points, light settings) to 15 s (64 k-points, spin-polarised) on 4 vCPUs (Intel Xeon), summing to 40 s.", "r²SCAN+rVV10 single point, 2 runs (6 atoms, 243 k-points, spin-polarised, light settings): 5 to 9 s each on 16 vCPUs (Intel Xeon).", "r²SCAN+rVV10 relaxation, 4 runs (6 atoms): from 8 s (120 k-points, 6 steps) to 13 s (135 k-points, 6 steps) on 16 vCPUs, summing to 42 s.", "r²SCAN+rVV10 single point with band energies, 4 runs (6 atoms, 360 k-points): from 5 s (bands at 78 k-points) to 21 s (bands at 1,664 k-points) on 16 vCPUs, summing to 46 s.", "Together these used 31 vCPU-minutes."]}}